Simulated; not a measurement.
{"formula": "CaMn3Br8", "space_group": "R-3m", "property": "orbital make-up of the electronic states", "method": {"name": "r²SCAN+U+rVV10 (U = 1.7 eV on Mn), with Löwdin's projections of the states", "program": "our DFT code", "known_error": "In our tests on eleven compounds of Cr to Ni, VASP's U, which acts on other orbitals than our DFT code's, gave the d states 1 to 9 points more of the valence edge, in one made the lowest empty state another band's, and moved the d states' centre up by up to 0.4 eV and the anion's p down by up to 0.6 in the five where those were compared, while another choice of orbitals often changes a share by 10 to 60% of itself."}, "notes": ["Our DFT code projects the states on free atoms' orbitals, made orthogonal by Löwdin's method, and our own script averages over energy, so counts and shares are approximate.", "A shell's centre is the mean energy of the middle 80% of its filled states, over all its element's atoms, and its marks are the means around their 10% and 90% points. Its count includes its share of the bonds, so a formally empty shell has one too.", "Energies are from the valence-band top, and states are counted down to −12 eV, or −17 for Br 4p. A shell may have gaps between its marks, so its centre is a mean and needn't be a level. Weight in a distant band can pull a mark far out, and the centre too.", "The U lowers the filled states of the shell that it acts on and raises the empty ones, so these figures depend on its size.", "The shares of the highest filled and the lowest empty state are means over any states that are degenerate with them. Those within 0.3 eV can differ, since a flatter band nearby can outweigh that state.", "The rest of the states lies in shells that aren't named, such as most elements' outer s, or in no orbital, as between the atoms. Most metals' empty p shells aren't projected on, so their neighbours' counts and shares take in part of that weight.", "The empty d shell of Ca is projected on for the shares, and not for the counts.", "The d shell of Ca is wide enough to take in part of the neighbours' states, so its weight in the filled states can be too high.", "These states are calculated without spin–orbit coupling, which would split Br 4p.", "The remaining notes are on the crystal's structure and ground state.", "In our tests on five chlorides and bromides, the gap in r²SCAN with a U was up to 1.5 eV too narrow.", "r²SCAN+U+rVV10 can choose the wrong magnetic order, or give one to a crystal that really has none."], "values": {"filled_shells": {"Mn 3d": {"electrons_per_atom": 5.2, "centre_eV": -3.18, "lower_mark_eV": -4.0, "upper_mark_eV": -1.1}, "Br 4p": {"electrons_per_atom": 5.6, "centre_eV": -1.98, "lower_mark_eV": -3.6, "upper_mark_eV": -0.6}}, "shares_within_0.3_eV_of_the_valence_band_top_percent": {"Br 4p": 77, "Mn 3d": 22, "the rest": 1}, "shares_within_0.3_eV_of_the_conduction_band_bottom_percent": {"Mn 3d": 84, "Ca 3d": 4, "Br 4p": 2, "the rest": 10}, "shares_of_the_highest_filled_state_percent": {"Br 4p": 76, "Mn 3d": 22, "Ca 3d": 1, "the rest": 1}, "shares_of_the_lowest_empty_state_percent": {"Mn 3d": 79, "Ca 3d": 8, "Br 4p": 2, "the rest": 11}}, "structure": {"cell": {"a": 7.894, "c": 18.83}, "sites": [["Ca", "3a", 0, 0, 0], ["Mn", "9e", 0.5, 0, 0], ["Br", "6c", 0, 0, 0.2534], ["Br", "18h", 0.1584, 0.8416, 0.5849]], "relaxed_in": "r²SCAN+U+rVV10 (U = 1.7 eV on Mn)", "starting_structure": "a guess, made by putting other elements into another crystal's structure, and relaxing or resizing it with learned potentials"}, "ground_state": {"method": "r²SCAN+U+rVV10", "program": "our DFT code", "energy_above_hull_meV_per_atom": 12, "magnetic_order": "antiferromagnetic"}, "notes_on_the_results": {"notes": ["The remaining notes are on the crystal's structure and ground state.", "The crystal's relaxation began in space group C2/m with 12 atoms in the primitive cell, and ended within 0.03 Å of the higher symmetry of space group R-3m."]}, "run_times": {"this_property": ["Our DFT code, r²SCAN+U+rVV10 single point with density of states, 2 runs (24 atoms, 48 k-points, 405-point k-mesh for the density of states, spin-polarised): 3.3 to 3.5 min each on 16 vCPUs (Intel Xeon).", "Of these, the runs added for the analysis of the shells (methods run: r²SCAN+U+rVV10) used 57 vCPU-minutes.", "Of these, the runs added for the analysis of the band edges (methods run: r²SCAN+U+rVV10) used 53 vCPU-minutes.", "A calculation may also rest on runs that weren't added for it."]}}